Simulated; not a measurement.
{"formula": "Cu2FeSnS4", "space_group": "I-42m", "property": "surface energy and band edges", "of": {"face": "(1 1 0)", "terminations": ["half a plane of S, with 2 Cu at 0.08 Å beneath it as cut", "half a plane of S, with FeSnS2 at 1.84 Å beneath it as cut"]}, "method": {"name": "r²SCAN on a slab, with HSE06 for the band edges that are marked so", "program": "dft"}, "notes": ["The cut leaves half of one plane on each side, and a face that ends in a whole plane can have very different values.", "The cut breaks 7.3 Cu–S (2.30 Å), 3.7 Sn–S (2.45 Å) and 1.2 Fe–S (2.32 Å) bonds per nm², for the two new faces together.", "The slab's two sides differ, so its energy and stress are their means, and any pair of numbers is in the order of the terminations.", "The slab is bare and stoichiometric. A learned potential (PET-OMat) chose its cut and starting positions, from which r²SCAN relaxed it, with its middle held.", "The values leave out spin–orbit coupling.", "The remaining notes are on the crystal's structure and ground state.", "r²SCAN can choose the wrong magnetic order, or give one to a crystal that really has none."], "caution": "Some of these results are doubtful; see the notes after them.", "structure": {"cell": {"a": 5.448, "c": 10.623}, "sites": [["Cu", "4d", 0, 0.5, 0.25], ["Fe", "2a", 0, 0, 0], ["Sn", "2b", 0, 0, 0.5], ["S", "8i", 0.2391, 0.2391, 0.1321]], "relaxed_in": "r²SCAN", "starting_structure": "a measured one from the Crystallography Open Database", "slab": {"atoms": 96, "thickness_A": 23.1, "surface_cell": {"a": 6.56, "b": 12.72, "gamma": 78.7}}}, "values": {"mean_surface_energy_J_per_m2": null, "ionisation_energy_eV": null, "electron_affinity_eV": null}, "ground_state": {"method": "r²SCAN", "program": "dft", "energy_above_hull_meV_per_atom": 21, "magnetic_order": "antiferromagnetic"}, "notes_on_the_results": {"notes": ["The slab, or the cell that it's set against, may not have kept the crystal's state of spins and orbitals, since the slab has under a quarter of that cell's gap. So its figures are unreliable, and none is given as a value.", "The remaining notes are on the crystal's structure and ground state.", "Without a U, the gap in r²SCAN of a compound with moments on an open d shell can be several times too narrow."], "on_the_method": {"known_error": "None applies, since it gives no value."}}, "run_times": {"this_property": ["The learned potential PET-OMat, first guess at the structure, which DFT may not use (16 atoms): 16 s on 4 vCPUs (Intel Xeon).", "The learned potential PET-OMat, screening and relaxations of candidate slabs, 4 runs (at most 96 atoms): from 59 s (1 face) to 4.2 min (13 faces) on 16 vCPUs, summing to 9.1 min.", "r²SCAN single point, 32 runs (spin-polarised): from 17 s (16 atoms, 5×5×5 k-mesh) to 15 min (80 atoms, 54 k-points, cell with vacuum) on 16 vCPUs (AMD EPYC), summing to 1.9 h.", "r²SCAN single point, 2 runs (96 atoms, 45 k-points, spin-polarised, cell with vacuum): 12 to 14 min each on 32 vCPUs (AMD EPYC).", "r²SCAN relaxation in a fixed cell, 12 runs (spin-polarised, cell with vacuum): from 57 s (32 atoms, 9 k-points, 5 steps) to 19 min (96 atoms, 18 k-points, 13 steps) on 16 vCPUs (AMD EPYC), summing to 62 min.", "r²SCAN single point with band energies, 3 runs (spin-polarised, cell with vacuum): from 88 s (48 atoms, 16 k-points, bands at 20 k-points) to 22 min (160 atoms, 9 k-points, bands at 14 k-points) on 16 vCPUs (AMD EPYC), summing to 31 min.", "r²SCAN single point with band energies, 2 runs (16 atoms, bands at 1 k-point, spin-polarised): 22 s (36 k-points) and 32 s (64 k-points) on 4 vCPUs (AMD EPYC).", "HSE06 single point with band energies (16 atoms, 36 k-points, bands at 5 k-points, spin-polarised): 74 s on 16 vCPUs (AMD EPYC).", "HSE06 single point, 3 runs (spin-polarised, cell with vacuum): from 6.0 min (32 atoms, 9 k-points) to 7.6 min (48 atoms, 6 k-points) on 16 vCPUs (AMD EPYC), summing to 21 min.", "HSE06 single point, 2 runs (spin-polarised, cell with vacuum): 12 min (64 atoms, 8 k-points) and 17 min (96 atoms, 4 k-points) on 32 vCPUs.", "Together these used 94 vCPU-hours.", "These runs were for 7 cuts of its faces together."]}}